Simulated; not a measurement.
{"formula": "Cu3ZnW4O16", "space_group": "P1", "property": "magnetic ground state among collinear orders", "method": {"name": "r²SCAN+U (U = 3 eV on Cu and 3 eV on W)", "program": "dft", "known_error": "It can choose the wrong order, or give one to a crystal that really has none, and on three antiferromagnets of divalent Cu in our tests, r²SCAN with a U made the strongest coupling 1.3 to 1.9 times the measured one. Its competing phases and elements may have used any of our builds. Put on one zero, their energies agreed within 0.13 meV per atom in nine of ten, but about one magnetic run in fifty ended in another state."}, "notes": ["The moments are spins alone, and a site's is that within a sphere whose radius is about 0.4 of its atom's shortest bond.", "A label such as Cu1 counts that element's sites, in the structure's order.", "The values with spin–orbit coupling rest on a further run, with no atom moved and the spins started along c. All the others leave it out.", "In our tests on ten oxides and oxychlorides of divalent Cu, the gap in r²SCAN with a U missed measured ones by 0.4 eV on average, and was from 1.0 too narrow to 0.4 too wide."], "caution": "Some of these results are doubtful; see the notes after them.", "structure": {"cell": {"a": 4.7, "b": 4.884, "c": 11.662, "alpha": 88.5, "beta": 84.22, "gamma": 87.77}, "sites": [["Cu", "1a", 0, 0, 0], ["Cu", "1a", 0.0012, 0.4896, 0.84], ["Cu", "1a", 0.9882, 0.9948, 0.502], ["Zn", "1a", 0.9839, 0.4809, 0.3288], ["W", "1a", 0.4724, 0.4957, 0.5825], ["W", "1a", 0.4941, 0.5072, 0.0833], ["W", "1a", 0.5116, 0.9893, 0.7577], ["W", "1a", 0.5099, -0.0034, 0.2603], ["O", "1a", 0.2332, 0.1484, 0.8614], ["O", "1a", 0.2328, 0.1461, 0.3631], ["O", "1a", 0.2361, 0.6627, 0.4905], ["O", "1a", 0.2553, 0.6747, 0.9939], ["O", "1a", 0.2741, 0.1879, 0.6252], ["O", "1a", 0.2774, 0.6733, 0.7288], ["O", "1a", 0.2881, 0.6852, 0.2281], ["O", "1a", 0.2928, 0.2, 0.1264], ["O", "1a", 0.7086, 0.2973, 0.718], ["O", "1a", 0.7043, 0.8122, 0.6119], ["O", "1a", 0.7213, 0.3093, 0.2219], ["O", "1a", 0.7236, 0.8201, 0.1134], ["O", "1a", 0.7447, 0.828, 0.3507], ["O", "1a", 0.7482, 0.8168, 0.8474], ["O", "1a", 0.7532, 0.3355, 0.4835], ["O", "1a", 0.7693, 0.3431, 0.9816]], "relaxed_in": "r²SCAN+U (U = 3 eV on Cu and 3 eV on W)", "starting_structure": "a calculated one from the Materials Project"}, "values": {"magnetic_order": "antiferromagnetic", "kind_of_order_is_decided_in_this_method": true, "net_moment_μB_per_formula_unit": 0.0, "site_moments_μB": {"Cu1": [0.74, -0.74], "Cu2": [0.74, -0.74], "Cu3": [0.74, -0.74], "O1": [0.09, -0.09], "O2": [0.04, -0.04], "O3": [0.04, -0.04], "O4": [0.04, -0.04], "O6": [0.05, -0.05], "O10": [0.05, -0.05], "O12": [0.05, -0.05], "O14": [0.04, -0.04], "O15": [0.04, -0.04], "O16": [0.09, -0.09]}, "with_spin_orbit": {"sizes_of_spin_moments_μB": {"Cu": 0.74}}, "without_it_on_the_same_k_points": {"sizes_of_spin_moments_μB": {"Cu": 0.74}}, "list_of_orders": [{"order": "the ground state's order (spins opposed in none of the Cu1–Cu2 pairs at 2.99 Å, all at 3.15 Å, none of the Cu1–Cu1 pairs at 4.70 Å, none of the Cu1–Cu3 pairs at 5.81 Å and all at 5.85 Å)", "energy_meV_per_magnetic_atom": -5.9}, {"order": "spins opposed in none of the Cu1–Cu2 pairs at 2.99 Å, none at 3.15 Å, all of the Cu1–Cu1 pairs at 4.70 Å, none of the Cu1–Cu3 pairs at 5.81 Å and none at 5.85 Å", "energy_meV_per_magnetic_atom": -5.6}, {"order": "spins opposed in none of the Cu1–Cu2 pairs at 2.99 Å, all at 3.15 Å, none of the Cu1–Cu1 pairs at 4.70 Å, none of the Cu1–Cu3 pairs at 5.81 Å and none at 5.85 Å", "energy_meV_per_magnetic_atom": -5.5}, {"order": "spins opposed in all of the Cu1–Cu2 pairs at 2.99 Å, none at 3.15 Å, all of the Cu1–Cu1 pairs at 4.70 Å, none of the Cu1–Cu3 pairs at 5.81 Å and none at 5.85 Å", "energy_meV_per_magnetic_atom": -4.6}, {"order": "parallel spins", "energy_meV_per_magnetic_atom": 0}]}, "ground_state": {"method": "r²SCAN+U", "program": "dft", "energy_above_hull_meV_per_atom": 3}, "notes_on_the_results": {"notes": ["By their coarse meshes of k-points, the list's energies can be several meV off.", "Spins are parallel out to 2.99 Å, and opposed in all of the Cu1–Cu2 pairs at 3.15 Å.", "This is the lowest state found from 33 collinear starts. The list's distances and energies, per Cu, are from rougher runs with fewer k-points, on the structure relaxed from parallel spins. With the full k-points, and relaxed only where that promised a gain, this state lies 5.9 meV per Cu below parallel spins. Relaxing this order promised next to no gain, so its structure is the one to which the parallel start relaxed. The list leaves out further states, from −5.2 up.", "The electrons with a U may settle in several states, and this is the lowest that a search found in this cell."]}}